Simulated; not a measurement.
{"formula": "Lu2CdSe4", "space_group": "Fd-3m", "property": "electric field gradients and quadrupole couplings", "method": {"name": "r²SCAN+rVV10", "program": "dft", "known_error": "In our tests on 74 crystals, 83 quadrupole couplings of various elements lay typically 10% from the measured ones, and within 25% four times in five, though small ones can be far off."}, "notes": ["The gradients are for atoms at rest. Vzz is the tensor's principal value of largest size. A coupling is the size of eQVzz/h, for the isotope's tabulated quadrupole moment Q (Stone, IAEA, INDC(NDS)-0833, 2021).", "Spin–orbit coupling is left out, which can move the gradients at and beside Lu. In our tests it moved some heavy elements' by next to nothing, and Bi's in Bi₂Se₃ by over half."], "caution": "The crystal's structure or ground state is in some doubt; see the notes after the results.", "values": {"sites": {"Lu": {"Vzz_1e21_V_per_m2": 0.57, "asymmetry": 0.0, "Vzz_axis": "along ⟨111⟩", "isotope": "175Lu", "quadrupole_coupling_size_MHz": 48.5, "highest_NQR_line_MHz": 10.4}, "Cd": {"Vzz_1e21_V_per_m2": 0.0}, "Se": {"Vzz_1e21_V_per_m2": 11.9, "asymmetry": 0.0}}}, "structure": {"origin_choice": 2, "cell": {"a": 11.498}, "sites": [["Lu", "16c", 0, 0, 0], ["Cd", "8b", 0.375, 0.375, 0.375], ["Se", "32e", 0.2426, 0.2426, 0.2426]], "relaxed_in": "r²SCAN+rVV10", "starting_structure": "a calculated one from the Materials Project"}, "ground_state": {"method": "r²SCAN+rVV10", "program": "dft", "energy_above_hull_meV_per_atom": 0, "magnetic_order": "none"}, "notes_on_the_results": {"notes": ["Among the atoms of Lu, Vzz lies along 4 different directions.", "The remaining notes are on the crystal's structure and ground state.", "At its size, the gap in r²SCAN+rVV10 is typically 20 to 40% too narrow, by our tests, and can be under half the real one."]}, "run_times": {"this_property": ["r²SCAN+rVV10 single point with electric field gradients (14 atoms, 5×5×5 k-mesh): 23 s on 4 vCPUs (AMD EPYC)."]}}